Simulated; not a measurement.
{"formula": "K2BiPuO6", "space_group": "Fm-3m", "property": "Bader charges", "method": {"name": "r²SCAN+U (U = 1 eV on Pu), with Bader's analysis of the density", "program": "our DFT code", "known_error": "In our tests on over 100 crystals, our DFT code's and VASP's mean charges of an element differed by 0.01 e in the median, and by about 0.3 e at most, in perchlorates, where our DFT code's match a calculation with all the electrons."}, "notes": ["A Bader charge is not an oxidation state: in a salt it's usually smaller, and in an alloy it also counts how the atoms share the space.", "Our own script averages the atoms' charges, and gives any maximum of the density on a bond between two like atoms of a non-metal or metalloid to those atoms.", "The values leave out spin–orbit coupling.", "The remaining notes are on the crystal's structure and ground state.", "The ground state's two gaps alone don't show whether spin–orbit coupling has inverted the bands.", "With spin–orbit coupling a gap in r²SCAN+U is usually too narrow, unless the bands are inverted, so it needn't be nearer the real one than the gap without.", "r²SCAN+U can choose the wrong magnetic order, or give one to a crystal that really has none."], "caution": "The crystal's structure or ground state is in some doubt; see the notes after the results.", "values": {"mean_charges_e": {"K": 0.87, "Bi": 2.1, "Pu": 2.73, "O": -1.09}, "mean_basin_volumes_Å3": {"K": 18.7, "Bi": 16.6, "Pu": 13.1, "O": 15.4}}, "structure": {"cell": {"a": 8.602}, "sites": [["K", "8c", 0.25, 0.25, 0.25], ["Bi", "4a", 0, 0, 0], ["Pu", "4b", 0.5, 0.5, 0.5], ["O", "24e", 0.2658, 0, 0]], "relaxed_in": "r²SCAN+U (U = 1 eV on Pu)", "starting_structure": "a calculated one from the Alexandria database"}, "ground_state": {"method": "r²SCAN+U", "program": "our DFT code", "energy_above_hull_meV_per_atom": 28, "magnetic_order": "antiferromagnetic"}, "notes_on_the_results": {"notes": ["The remaining notes are on the crystal's structure and ground state.", "The ground state's moments on plutonium are the spins alone, without the orbital moments that spin–orbit coupling brings. The real moments on plutonium, and their order, may be quite different, or they may vanish."]}, "run_times": {"this_property": ["Our DFT code, r²SCAN+U single point with Bader charges (20 atoms, 108 k-points, spin-polarised): 17 s on 16 vCPUs (AMD EPYC)."]}}